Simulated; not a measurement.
{"formula": "TaRuB", "space_group": "Pbam", "property": "Bader charges", "method": {"name": "r²SCAN, with Bader's analysis of the density", "program": "our DFT code", "known_error": "In our tests on over 100 crystals, our DFT code's and VASP's mean charges of an element differed by 0.01 e in the median, and by about 0.3 e at most, in perchlorates, where our DFT code's match a calculation with all the electrons."}, "notes": ["Sites are numbered by element in the order of the structure's list, and are given only where an element's atoms differ by 0.05 e or more.", "A Bader charge is not an oxidation state: in a salt it's usually smaller, and in an alloy it also counts how the atoms share the space.", "Our own script averages the atoms' charges, and gives any maximum of the density on a bond between two like atoms of a non-metal or metalloid to those atoms.", "Electrons between the atoms, as in an electride, count as an atom's unless the density has a maximum there.", "The values leave out spin–orbit coupling."], "caution": "The crystal's structure or ground state is in some doubt; see the notes after the results.", "structure": {"cell": {"a": 8.966, "b": 15.577, "c": 3.11}, "sites": [["Ta", "4g", 0.0144, 0.0945, 0], ["Ta", "4g", 0.1872, 0.7032, 0], ["Ta", "4g", 0.199, 0.4953, 0], ["Ru", "4h", 0.0159, 0.5947, 0.5], ["Ru", "4h", 0.0617, 0.235, 0.5], ["Ru", "4h", 0.2211, 0.8557, 0.5], ["B", "4g", 0.1088, 0.3322, 0], ["B", "4h", 0.1048, 0.9972, 0.5], ["B", "4h", 0.2141, 0.0989, 0.5]], "relaxed_in": "r²SCAN", "starting_structure": "a calculated one from the Materials Project"}, "values": {"mean_charges_e": {"Ta": 1.49, "Ru": -0.65, "B": -0.85}, "charges_of_unlike_sites_e": {"Ta1": 1.46, "Ta2": 1.52, "Ta3": 1.51, "B1": -0.35, "B2": -1.06, "B3": -1.13}, "mean_basin_volumes_Å3": {"Ta": 12.0, "Ru": 15.6, "B": 8.6}}, "ground_state": {"method": "r²SCAN", "program": "our DFT code", "energy_above_hull_meV_per_atom": 0, "magnetic_order": "none"}, "notes_on_the_results": {"notes": ["The remaining notes are on the crystal's structure and ground state.", "Only estimates put some other structures of this formula higher, so one may still be lower. They rest partly on a stored DFT result in ABINIT's r²SCAN, shifted by a fit to the scale of our DFT code's r²SCAN, and partly on a structure that a learned potential relaxed, and DFT didn't."]}, "run_times": {"this_property": ["Our DFT code, r²SCAN single point with Bader charges (36 atoms, 192 k-points): 60 s on 16 vCPUs (AMD EPYC)."]}}